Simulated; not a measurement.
{"formula": "NSe2", "space_group": "P1", "property": "relaxed structure and formation energy", "method": {"name": "r²SCAN+rVV10", "program": "dft", "known_error": "On crystals of molecules or chains in our tests, it missed measured formation enthalpies by 0.07 eV per atom and volumes by 3% on average. Its competing phases and elements may have used one too. Put on one zero, their energies agreed within 0.13 meV per atom in nine of ten, but about one magnetic run in fifty ended in another state."}, "notes": ["DFT took every step of the relaxation. No distortion of lower symmetry was looked for, except any that an order of spins or orbitals brings, so the crystal may be unstable against one.", "The hull is built from a list of measured and predicted phases of these elements, in the same method. Most of those were relaxed by a learned potential and then loosely by DFT, which in a few left the potential's cell as it was.", "A label such as N1 counts that element's sites, in the structure's order.", "Our list of phases has no other structure of this formula, so none was compared.", "The gap in r²SCAN+rVV10 is typically 20 to 30% too narrow, by our tests."], "caution": "Some of these results are doubtful; see the notes after them.", "structure": {"cell": {"a": 4.513, "b": 5.789, "c": 7.069, "alpha": 68.32, "beta": 78.97, "gamma": 90.04}, "sites": [["N", "1a", 0, 0, 0], ["N", "1a", 0.2155, 0.1086, 0.9667], ["Se", "1a", 0.3373, 0.0648, 0.4414], ["Se", "1a", 0.5075, 0.734, 0.6882], ["Se", "1a", 0.6919, 0.4179, 0.2838], ["Se", "1a", 0.8654, 0.5264, 0.5298]], "relaxed_in": "r²SCAN+rVV10", "before_relaxation": {"source": "a calculated one from the Open Quantum Materials Database", "space_group": "P1", "cell": {"a": 5.01, "b": 5.57, "c": 7.807, "alpha": 69.19, "beta": 88.55, "gamma": 89.93}, "sites": [["N", "1a", 0, 0, 0], ["N", "1a", 0.0133, 0.2026, 0.9956], ["Se", "1a", 0.2495, 0.196, 0.4476], ["Se", "1a", 0.4279, 0.8341, 0.6738], ["Se", "1a", 0.5815, 0.5099, 0.3199], ["Se", "1a", 0.7599, 0.6457, 0.5464]]}}, "values": {"formation_energy_eV_per_atom": 0.046, "energy_above_hull_meV_per_atom": 62, "cohesive_energy_eV_per_atom": 3.35, "band_gap_eV": 1.15, "gap_is_direct": true, "least_direct_gap_eV": 1.15, "density_g_per_cm3": 3.4, "volume_Å3_per_atom": 27.99, "magnetic_order": "none", "dimensions_of_bonding": 1, "is_polar": true, "nearest_neighbours_Å": {"N–N": 1.09, "Se–Se": 2.31}, "neighbours": {"N1": "1 N at 1.09 Å", "N2": "1 N at 1.09 Å", "Se1": "2 Se at 2.31 and 2.37 Å (113° apart)", "Se2": "2 Se at 2.31 and 2.37 Å (111° apart)", "Se3": "2 Se at 2.31 and 2.37 Å (112° apart)", "Se4": "2 Se at 2.31 and 2.37 Å (113° apart)"}, "lowest_mixture_of_other_formulas": [{"formula": "Se", "share_of_atoms": 0.667}, {"formula": "N2", "space_group": "P4_2/mnm", "share_of_atoms": 0.333, "formation_energy_eV_per_atom": -0.047, "structure_is_from": "the Materials Project"}], "energy_above_that_mixture_meV_per_atom": 62}, "notes_on_the_results": {"notes": ["The crystal's relaxation moved far from the starting structure.", "The strongest bonds, judged by their lengths, form chains and separate N₂ groups, and the shortest contact between those is N–Se at 3.35 Å.", "The formation energy is relative to N₂ molecules and trigonal Se.", "No moments survive from a start with parallel spins.", "The band gap is direct, at the zone-boundary point k = (0, 0, 0.5). The conduction bands are as low at a point near k = (0, 0, 0.39), to within 0.01 eV. Here k is in the reciprocal axes of the conventional cell."]}, "run_times": {"relaxation_and_ground_state": ["The learned potential PET-MAD, first guess at the structure, which DFT may not use (6 atoms): 11 s on 4 vCPUs (Intel Xeon).", "r²SCAN+rVV10 single point, 2 runs (6 atoms, spin-polarised): 15 s (48 k-points) and 17 s (54 k-points) on 4 vCPUs (AMD EPYC).", "r²SCAN+rVV10 relaxation, 5 runs (6 atoms): from 15 s (60 k-points, 12 steps) to 40 s (240 k-points, 11 steps) on 16 vCPUs (AMD EPYC), summing to 2.4 min.", "r²SCAN+rVV10 relaxation, 3 runs (6 atoms): from 10 s (45 k-points, 3 steps) to 34 s (36 k-points, 17 steps) on 4 vCPUs (AMD EPYC), summing to 64 s.", "r²SCAN+rVV10 single point with band energies (6 atoms, 60 k-points, bands at 215 k-points): 13 s on 16 vCPUs (AMD EPYC).", "r²SCAN+rVV10 single point with band energies (6 atoms, 60 k-points, bands at 22 k-points): 11 s on 4 vCPUs (AMD EPYC).", "Together these used 50 vCPU-minutes."]}}